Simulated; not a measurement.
{"formula": "Sr4Pt3Au", "space_group": "Pmm2", "property": "Bader charges", "method": {"name": "r²SCAN, with Bader's analysis of the density", "program": "our DFT code", "known_error": "In our tests on over 100 crystals, our DFT code's and VASP's mean charges of an element differed by 0.01 e in the median, and by about 0.3 e at most, in perchlorates, where our DFT code's match a calculation with all the electrons."}, "notes": ["A Bader charge is not an oxidation state: in a salt it's usually smaller, and in an alloy it also counts how the atoms share the space.", "Our own script averages the atoms' charges, and gives any maximum of the density on a bond between two like atoms of a non-metal or metalloid to those atoms.", "Electrons between the atoms, as in an electride, count as an atom's unless the density has a maximum there.", "The values leave out spin–orbit coupling."], "values": {"mean_charges_e": {"Sr": 1.36, "Pt": -1.44, "Au": -1.14}, "mean_basin_volumes_Å3": {"Sr": 19.7, "Pt": 34.5, "Au": 34.0}}, "structure": {"cell": {"a": 4.228, "b": 4.538, "c": 11.275}, "sites": [["Sr", "1a", 0, 0, 0], ["Sr", "1b", 0, 0.5, 0.292], ["Sr", "1c", 0.5, 0, 0.506], ["Sr", "1d", 0.5, 0.5, 0.7746], ["Pt", "1a", 0, 0, 0.719], ["Pt", "1b", 0, 0.5, 0.5689], ["Pt", "1c", 0.5, 0, 0.2175], ["Au", "1d", 0.5, 0.5, 0.0691]], "relaxed_in": "r²SCAN", "starting_structure": "a calculated one from the Alexandria database"}, "ground_state": {"method": "r²SCAN", "program": "our DFT code", "energy_above_hull_meV_per_atom": 12, "magnetic_order": "none"}, "run_times": {"this_property": ["Our DFT code, r²SCAN single point with Bader charges (8 atoms, 432 k-points): 49 s on 4 vCPUs (AMD EPYC)."]}}